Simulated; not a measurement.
{"formula": "NaVN2", "space_group": "I-42d", "property": "Bader charges", "method": {"name": "r²SCAN, with Bader's analysis of the density", "program": "our DFT code", "known_error": "In our tests on over 100 crystals, our DFT code's and VASP's mean charges of an element differed by 0.01 e in the median, and by about 0.3 e at most, in perchlorates, where our DFT code's match a calculation with all the electrons."}, "notes": ["A Bader charge is not an oxidation state: in a salt it's usually smaller, and in an alloy it also counts how the atoms share the space.", "Our own script averages the atoms' charges, and gives any maximum of the density on a bond between two like atoms of a non-metal or metalloid to those atoms.", "The remaining notes are on the crystal's structure and ground state.", "The crystal lies 11 meV per atom above another structure of this formula, one from our own calculations in space group Pna2_1.", "The gap in r²SCAN is typically 20 to 30% too narrow, by our tests."], "structure": {"cell": {"a": 5.138, "c": 8.147}, "sites": [["Na", "4a", 0, 0, 0], ["V", "4b", 0, 0, 0.5], ["N", "8d", 0.3568, 0.25, 0.125]], "relaxed_in": "r²SCAN", "starting_structure": "a calculated one from the Alexandria database"}, "values": {"mean_charges_e": {"Na": 0.86, "V": 1.98, "N": -1.42}, "mean_basin_volumes_Å3": {"Na": 9.1, "V": 8.2, "N": 18.3}}, "ground_state": {"method": "r²SCAN", "program": "our DFT code", "energy_above_hull_meV_per_atom": 11, "magnetic_order": "none"}, "run_times": {"this_property": ["Our DFT code, r²SCAN single point with Bader charges (8 atoms, 400 k-points): 19 s on 4 vCPUs (Intel Xeon)."]}}